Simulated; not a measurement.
{"formula": "LiBO2", "space_group": "I-42d", "property": "point defect", "of": {"defect": "Ge on B's site"}, "method": {"name": "r²SCAN supercell at one k-point, searched from several starting structures in PBEsol, relaxed in VASP, given its energies by single points in our DFT code, corrected for its size, and set against HSE06's band edges", "program": "VASP 6.6.1 for the supercells' structures, with our DFT code for their energies, our DFT code for the band edges and the permittivity, and pydefect 0.10.1 for the correction", "known_error": "Twenty donors' levels were 0.15 eV from measured ones on average, but the seven deeper than 0.1 eV were 0.4 off and the worst 1.4; formation energies were 0.5 eV off for Schottky and Frenkel pairs, nearly all in halides, and a like calculation of neutral oxygen vacancies was 0.8 eV off. All those tests but the oxygen vacancies' had VASP's energies for the supercells, and not our DFT code's. The cells weren't relaxed again in our DFT code, which would usually change the energies only slightly. A capture's relaxation and emission peak are more sensitive to that."}, "notes": ["Charges from +1 to −3 were calculated, in a supercell of 128 atoms whose images lie 10.6 Å apart. There, at one mean-value k-point, away from Γ, VASP relaxed 17 defect structures with PBEsol, and then, with r²SCAN, the best at each charge that the defect held. A relaxation stops, often at its first step in the second functional, once it is predicted to gain under 4 meV more in the first or 8 meV in the second, and that gain is counted. One that runs out of steps may have up to 50 meV left. The size correction (after Kumagai and Oba) uses a static permittivity of 6.5 to 9.9 by axis.", "The remaining notes are on the crystal's structure and ground state.", "The measured crystal that matches it was made under high pressure, and may be only metastable at normal pressure.", "The gap in r²SCAN is typically 20 to 30% too narrow, by our tests."], "caution": "Some of these results are doubtful; see the notes after them.", "values": {"host_band_gap_eV": 9.21, "stable_charges": [1, -1, -2, -3], "transition_levels": [{"charges": "+1/-1", "above_valence_band_eV": 6.03, "below_conduction_band_eV": 3.19}, {"charges": "-1/-2", "above_valence_band_eV": 8.56, "below_conduction_band_eV": 0.66}, {"charges": "-2/-3", "above_valence_band_eV": 8.79, "below_conduction_band_eV": 0.42}], "formation_energy_with_fermi_level_at_valence_band_top_eV": {"+1": -2.31, "0": 3.84, "-1": 9.74, "-2": 18.3, "-3": 27.09}, "formation_energy_with_fermi_level_in_mid_gap_eV": 2.29, "growth_for_these_energies": {"favours_the_defect": "most", "chemical_potentials_from_elements_at_0_K_eV": {"Ge": 0.0, "B": -2.48}, "in_equilibrium_with": ["elemental Ge", "solid Li₂GeO₃ from the Materials Project", "solid LiGeBO₄ from the Materials Project"]}, "unpaired_electrons": {"+1": 0, "-1": 0, "-2": 1, "-3": 0}, "capture_of_a_carrier": {"charge_before": -1, "captures": "hole", "zero_phonon_line_eV": 5.9, "relaxation_energy_eV": 1.8, "mean_phonon_energy_meV": 86, "huang_rhys_factor": null, "classical_barrier_to_nonradiative_capture_eV": null, "emission_peak_if_radiative_eV": 4.1, "emission_width_at_300_K_eV": 0.96}}, "structure": {"cell": {"a": 4.177, "c": 6.535}, "sites": [["Li", "4a", 0, 0, 0], ["B", "4b", 0, 0, 0.5], ["O", "8d", 0.3412, 0.25, 0.125]], "relaxed_in": "r²SCAN", "starting_structure": "a measured one from the Crystallography Open Database"}, "ground_state": {"method": "r²SCAN", "program": "our DFT code", "energy_above_hull_meV_per_atom": 0, "magnetic_order": "none"}, "notes_on_the_results": {"notes": ["Aligned by the mean electrostatic potential, HSE06's valence-band top lies 0.90 eV below r²SCAN's, and its conduction-band bottom 0.20 eV above r²SCAN's, whose gap is 8.11 eV with the supercell's settings. Unless it is said below, a deep level stays put while those edges move, so its depth changes by that edge's shift.", "The formation energies and levels are from single points in our DFT code with r²SCAN, at the same k-point, on the structures that VASP relaxed: the perfect cell's and the defect's at charges of +1, 0, −1, −2 and −3. The elements' energies are our DFT code's too, as the chemical potentials are. The structures, the spins, the orbitals that decide which states count and the relaxation that follows a capture are VASP's. So are r²SCAN's own gap and band edges above, and the energy by which the perfect crystal traps a carrier, which therefore compares only roughly with the energies here.", "The level (+1/−1) takes more than one electron at once (negative U), and there the charge 0 lies 0.13 eV higher.", "At a charge of +1, it has 4 O at 1.75 Å, where B had 4 O at 1.48 Å. At a charge of −1, it has 4 O at 1.90 to 2.01 Å, where B had 4 O at 1.48 Å, and lies 0.5 Å off the site. At a charge of −2, with one unpaired electron and 47% of the atoms' spin on one Ge, it has 4 O at 2.03 to 2.12 Å and 2 Li at 2.39 Å, where B had 4 O at 1.48 Å, and lies 0.5 Å off the site, and 2 O atoms have moved 0.7 Å away from the defect's site. At a charge of −3, it has 3 O at 1.91 to 2.20 Å and 2 Li at 2.26 Å, where B had 4 O at 1.48 Å (of which 1 O is now 2.62 Å away), and lies 0.9 Å off the site, and 2 O atoms have moved 0.9 Å away from the defect's site.", "At a charge of −1 the defect can capture a hole from the valence-band top, which frees 5.90 eV. The atoms then move, by 5.3 amu^½ Å in mass-weighted distance, and give 1.80 eV to phonons, so the emission peaks at 4.10 eV. Of that relaxation, 0.45 eV is the correction for the cell's size, mostly for the ions' polarisation beyond it. The motion and its forces are only those within the cell. By the forces that set off that motion, the phonons' mean energy is 86 meV. That makes the band 0.93 eV wide at half its height in the cold, and 0.96 eV at 300 K. The classical barrier to capture and the Huang–Rhys factor are too sensitive to the small forces that were left on the initial structure to be given. Any error in HSE06's gap passes into these energies. This capture is at the level (0/−1), 5.90 eV above the valence-band top and 3.31 eV below the conduction-band bottom. That isn't among the levels above, since the state at a charge of 0 misses being stable by 0.13 eV where it comes nearest. In that state, with one unpaired electron and 79% of the atoms' spin on one Ge and two O, it has 4 O at 1.83 to 1.87 Å, where B had 4 O at 1.48 Å, and lies 0.3 Å off the site. Stiff modes rule the phonons' mean energy, and far softer ones the atoms' motion, so a Huang–Rhys factor made from that energy couldn't be trusted. The hole is taken from its band's edge, though by this method it first traps itself in this crystal, by 0.89 eV, which would lower the zero-phonon line by as much. In our tests in GaN, this method's emission peaks were 0.15 to 0.9 eV too low.", "O₂ is taken as no richer than at 1000 K and 1 bar, and all else is at 0 K. With the Fermi level less than 2.31 eV above the valence-band top, or less than 0.18 eV below the conduction-band bottom, its energy is below zero, so it would form until it had pushed the Fermi level back. The supercell's shape and volume were held, and the strain around this Ge reaches its images, so the formation energies may be too high or too low.", "The size correction reaches 2.2 eV, so the energy at a charge of −3 is less sure. The charge −2 is stable by only 0.12 eV, which is within this method's error, so it may not be stable at all. Only the nearest neighbours are listed, so longer bonds may be left out. HSE06 often makes so wide a gap too narrow, by a few tenths of an eV or, in the widest, by over 2 eV, so levels may lie further from one edge or both than is given, and one just inside the true gap may be missed. The edges' error also passes into the formation energies of charged states, and of those with a shallow or localised carrier."]}, "run_times": {"this_property": ["Our DFT code, r²SCAN single point (8 atoms, 144 k-points): 5 s on 4 vCPUs (AMD EPYC).", "Our DFT code, HSE06 single point with band energies (8 atoms, 5×5×5 k-mesh, bands at 3 k-points): 12 s on 16 vCPUs (AMD EPYC).", "Our DFT code, r²SCAN single point with band energies (8 atoms, 7×7×7 k-mesh, bands at 4 k-points): 5 s on 4 vCPUs (AMD EPYC).", "Our DFT code, r²SCAN DFPT Γ-point phonons, permittivity and Born charges with their ground state (8 atoms, 144 k-points, further k-points of its own for the field's response): 16 s on 4 vCPUs (AMD EPYC).", "pydefect, finite-size charge corrections, 19 runs: 2 to 3 s each on 4 vCPUs (AMD EPYC), summing to 52 s.", "Our DFT code, r²SCAN single point, 6 runs (128 atoms, 1 k-point): from 42 s to 1.7 min (spin-polarised) on 4 vCPUs (Intel Xeon), summing to 6.8 min.", "Its runs, timed or not, include those on the perfect crystal, and any on an element, but not those behind its hull of competing phases."]}}